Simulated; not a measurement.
{"material": "Two layers of PtS₂, antiparallel, at +2% biaxial strain", "series": ["Two layers of PtS₂, antiparallel: the biaxial strain changes"], "method": "Plane-wave PAW DFT in VASP, with static nuclei and a dipole correction, for a free-standing stack. It's relaxed in r²SCAN+rVV10 at 400 eV and 12×12 k-points, and again in each of rev-vdW-DF2, optB86b-vdW and LDA, on that method's own lattice. The lattice is the lone layer's, with the stated strain (positive is tensile). HSE06-D3(BJ) gives single points on the r²SCAN+rVV10 structures, at 350 eV and 9×9 k-points. Levels are generalised Kohn–Sham ones, on the mesh and the lines of symmetry, or for HSE06 on its mesh and at the main method's edges and valleys. Spin–orbit coupling is left out unless it's named, and starts with spin were tried in r²SCAN+rVV10. Each layer's type of structure is assumed, and it may never have been made in that form. The whole upper layer is shifted along the cell's long diagonal, and at each shift only its mean place in the plane is held. Each stacking keeps its symmetry, which in the hollows is threefold. Barriers and stresses are read from a Fourier series through those energies and slopes. Real bilayers switch by moving their walls, so the barrier gives no coercive field. The FFT grids are set by hand, so that compared runs share them, and VASP warns wherever one is under its accurate size.", "definitions": "In the eclipsed stacking the facing anions lie over each other, and the hollow ones are a third and two thirds of the cell's long diagonal from it. A stacking's letters are its planes' sites from the bottom, with capitals for the anions and a space between layers. Two layers are parallel if the sites run the same way from the first plane of each to its second. The binding energy is against the layers alone on the same lattice, per area of one interface, and a spacing is between the facing planes of atoms. The potential's step is the electrostatic potential in the vacuum above less that below, and so is positive where the dipole points up. An electron's vacuum level is that much higher below than above. The polarisation is the dipole per area, which is ε₀ times the step. The moved electrons are those that cross the middle of a gap as the layers are put together.", "known_errors": ["Against measurements, r²SCAN+rVV10's mean absolute error, as a share of their mean, is 16% for the steps of BN's and four dichalcogenides' parallel stacks of 2 to 6 layers (chiefly Wang et al., arXiv:2108.07659, and Cao et al., arXiv:2407.20303; 14 values, mostly too low; 18% in changes between like cases, with 13 of 16 the right way; mark met); 2.8% for a BN bilayer's steps up to 1.7 GPa (arXiv:2609.30491; 5 values, mostly too high; 13% in changes between like cases, with 10 of 10 the right way; mark met); 6% for the splittings at K between the layers of WSe₂ (2 values; 36% in changes between like cases, with 1 of 1 the right way; mark met); 7% for bilayers' shear modes (10 values, mostly too low; 29% in changes between like cases, with 4 of 4 the right way; mark met); 6% for their breathing modes (7 values, mostly too low; 48% in changes between like cases, with 5 of 5 the right way; mark met); 51% for a shear wall's width in WS₂ (Weston et al., arXiv:1911.12664, who don't define it; 1 value, too high; mark missed); 0.3% for hexagonal layers' lattice constants, against their bulk crystals' (11 values, mostly too high; 2.2% in changes between like cases, with 53 of 53 the right way; mark met); 1.6% for the distances between layers' middles, against their bulk crystals' (13 values, mostly too high; 3.4% in changes between like cases, with 67 of 67 the right way; mark met). The marks are our own, and were set beforehand.", "Barriers and binding energies weren't checked against measurements. In an early sample of these bilayers, the bridge's energy differs from the RPA's by 6% (40 cases, and 30% at worst) in r²SCAN+rVV10, and by 77% (40 cases, mostly above, and 124% at worst) in HSE06-D3(BJ). Neither the RPA nor HSE06-D3(BJ) has its own spacings, on which that energy depends steeply.", "The LDA has no long-range dispersion. Its binding energies in an early sample of bilayers differ from r²SCAN+rVV10's by 34% (144 cases, mostly below, and 50% at worst).", "In an early sample, Quantum ESPRESSO differs from VASP by 7% (47 cases, mostly below, and at worst −9.9 against +1.9 mV) in the step, and 11% (56 cases, mostly below, and 18% at worst) in the bridge's energy. Each such percentage is the sum of the differences' sizes over the sum of the values'. A later case can differ by more than the sample's worst.", "A Janus layer's own step differs between the codes through Quantum ESPRESSO's potentials, which were made for PBE. In one MoSSe layer its step is 11% under VASP's with PseudoDojo's and 5% over with SG15's, while harder potentials move VASP's by under 2%.", "Band edges and gaps weren't checked against measurements. These methods' gaps, HSE06's included, are usually under a free layer's quasiparticle gap."], "layers_from_the_bottom": [{"layer": "PtS₂", "structure": "octahedral (T)", "r²SCAN+rVV10": {"own_lattice_constant_A": 3.527, "strain_percent": 2.0, "size_of_its_own_step_V": 0.0}}], "symmetry": "The two hollow stackings are each other's mirror images, with the same energy and opposite dipoles. So only the first is listed, and the bridge and the eclipsed stacking have no vertical dipole.", "lattice_constant_A": {"r²SCAN+rVV10": 3.598, "rev-vdW-DF2": 3.617, "optB86b-vdW": 3.615, "LDA": 3.589}, "binding_energy_in_the_lower_hollow_meV_per_A2": {"r²SCAN+rVV10": 19.92, "LDA": 15.48}, "stackings": {"first hollow": {"sites": "AbC AcB", "spacing_A": {"r²SCAN+rVV10": 2.857, "rev-vdW-DF2": 2.741, "optB86b-vdW": 2.751, "LDA": 2.588}, "potential's_step_mV": {"r²SCAN+rVV10": 100.3, "rev-vdW-DF2": 105.1, "optB86b-vdW": 102.9, "LDA": 135.3, "HSE06-D3(BJ)": 97.4}, "upward_force_left_on_the_upper_layer_eV_per_A_per_cell": {"HSE06-D3(BJ)": -0.121}, "electrons_moved_up_1e12_per_cm2": {"r²SCAN+rVV10": [-3.61]}, "rise_of_the_mean_potential_at_the_atoms_between_the_layers_mV": {"r²SCAN+rVV10": 94.0, "rev-vdW-DF2": 96.9, "rev-vdW-DF2 with spin–orbit coupling": 100.0, "optB86b-vdW": 95.2, "LDA": 125.9, "HSE06": 92.2}, "shear_mode_of_rigid_layers_per_cm": {"r²SCAN+rVV10": 19.8, "rev-vdW-DF2": 20.7, "optB86b-vdW": 20.5, "LDA": 22.5}, "breathing_mode_of_rigid_layers_per_cm": {"r²SCAN+rVV10": 30.5, "rev-vdW-DF2": 31.9, "optB86b-vdW": 31.6, "LDA": 35.6}, "gap_eV": {"r²SCAN+rVV10": 1.229, "rev-vdW-DF2": 0.939, "rev-vdW-DF2 with spin–orbit coupling": 0.938, "optB86b-vdW": 0.966, "LDA": 0.839, "HSE06": 1.781}, "valence_and_conduction_edges_against_the_vacuum_above_eV": {"r²SCAN+rVV10": [-6.085, -4.856], "rev-vdW-DF2": [-5.96, -5.021], "rev-vdW-DF2 with spin–orbit coupling": [-5.937, -4.999], "optB86b-vdW": [-5.926, -4.961], "LDA": [-5.807, -4.968], "HSE06": [-6.385, -4.604]}, "their_places": {"r²SCAN+rVV10": ["0.25 of the way from Γ to K, with 54% and 46% on the layers from the bottom", "0.50 of the way from Γ to M, with 41% and 59% on the layers from the bottom"], "rev-vdW-DF2 with spin–orbit coupling": ["0.25 of the way from Γ to K, with 56% and 44% on the layers from the bottom", "0.50 of the way from Γ to M, with 37% and 63% on the layers from the bottom"], "HSE06": ["0.25 of the way from Γ to K, with 53% and 47% on the layers from the bottom", "0.50 of the way from Γ to M, with 42% and 58% on the layers from the bottom"]}}, "bridge": {"sites": "midway between the hollows", "energy_over_the_first_hollow_meV_per_cell": {"r²SCAN+rVV10": 25.12, "LDA": 31.48, "HSE06-D3(BJ)": 38.64}, "spacing_A": {"r²SCAN+rVV10": 2.999, "LDA": 2.727}, "upward_force_left_on_the_upper_layer_eV_per_A_per_cell": {"HSE06-D3(BJ)": -0.112}}, "eclipsed": {"sites": "AbC CbA", "energy_over_the_first_hollow_meV_per_cell": {"r²SCAN+rVV10": 109.92, "optB86b-vdW": 120.84, "LDA": 126.84, "HSE06-D3(BJ)": 184.89}, "spacing_A": {"r²SCAN+rVV10": 3.741, "rev-vdW-DF2": 3.647, "optB86b-vdW": 3.639, "LDA": 3.631}, "upward_force_left_on_the_upper_layer_eV_per_A_per_cell": {"HSE06-D3(BJ)": -0.089}}}, "sliding_between_the_hollows": {"change_in_the_step_from_the_first_to_the_second_mV": {"r²SCAN+rVV10": -200.6, "rev-vdW-DF2": -210.3, "optB86b-vdW": -205.9, "LDA": -270.6, "HSE06-D3(BJ)": -194.9}, "half_the_change_in_polarisation_pC_per_m": {"r²SCAN+rVV10": 0.888, "rev-vdW-DF2": 0.931, "optB86b-vdW": 0.911, "LDA": 1.198, "HSE06-D3(BJ)": 0.863}, "methods_agree_on_that_change's_sign": "yes", "barrier_from_the_lower_hollow_meV_per_cell": {"r²SCAN+rVV10": 25.12, "LDA": 31.48}, "barrier_from_the_lower_hollow_meV_per_A2": {"r²SCAN+rVV10": 2.241, "LDA": 2.822}, "largest_shear_stress_out_of_the_lower_hollow_MPa": {"r²SCAN+rVV10": 547.0, "optB86b-vdW": 581.0, "LDA": 695.0}}, "lone_wall_between_opposite_domains": {"model": "These are worked out from each method's sliding curve and the layer's stiffness, by the continuum Frenkel–Kontorova model of two flat sheets that share the strain, and not from a cell with a wall in it. A shear wall runs along the slip, and a tensile one across it. The width is the slip over its steepest gradient.", "layer's_C11_and_C12_N_per_m": {"r²SCAN+rVV10": [90.8, 20.3], "rev-vdW-DF2": [81.7, 18.2], "optB86b-vdW": [82.2, 18.6], "LDA": [86.0, 19.0]}, "shear_wall's_energy_eV_per_nm": {"r²SCAN+rVV10": 0.975, "rev-vdW-DF2": 0.968, "optB86b-vdW": 0.961, "LDA": 1.062}, "shear_wall's_width_nm": {"r²SCAN+rVV10": 3.25, "rev-vdW-DF2": 2.98, "optB86b-vdW": 3.01, "LDA": 2.82}, "tensile_wall's_energy_eV_per_nm": {"r²SCAN+rVV10": 1.566, "rev-vdW-DF2": 1.554, "optB86b-vdW": 1.545, "LDA": 1.702}, "tensile_wall's_width_nm": {"r²SCAN+rVV10": 5.22, "rev-vdW-DF2": 4.79, "optB86b-vdW": 4.83, "LDA": 4.52}}, "r²SCAN+rVV10_along_the_long_diagonal": {"shift_from_the_eclipsed_stacking_A": [0.0, 1.039, 2.077, 2.597, 3.116], "energy_meV_per_cell": [109.92, 75.19, 0.0, 14.47, 25.12], "spacing_A": [3.741, 3.389, 2.857, 2.937, 2.999], "potential's_step_mV": [0.0, 14.8, 100.3, 65.3, 0.0]}, "r²SCAN+rVV10_structure_in_the_first_hollow": {"cell_A": [[3.1158, -1.7989, 0.0], [3.1158, 1.7989, 0.0], [0.0, 0.0, 23.0]], "fractional_positions": {"S": "0.0000 0.0000 0.3328; 0.6667 0.6667 0.4378; 0.0000 0.0000 0.5621; 0.3333 0.3333 0.6672", "Pt": "0.3333 0.3333 0.3855; 0.6667 0.6667 0.6146"}}, "run_times": ["r²SCAN+rVV10 relaxation in VASP, 8 runs (3 to 6 atoms): 39 to 290 s each on 8 vCPUs (AMD EPYC).", "r²SCAN+rVV10 relaxation in VASP, 4 runs (6 atoms): 299 to 414 s each on 16 vCPUs (AMD EPYC, Intel Xeon).", "r²SCAN+rVV10 single point and bands in VASP (6 atoms): 121 s on 16 vCPUs (AMD EPYC).", "r²SCAN+rVV10 single points in VASP (6 atoms): 521 s on 8 vCPUs (AMD EPYC).", "rev-vdW-DF2 relaxation in VASP, 10 runs (3 to 6 atoms): 38 to 244 s each on 8 vCPUs (AMD EPYC, Intel Xeon).", "rev-vdW-DF2 single point and bands in VASP (6 atoms): 77 s on 8 vCPUs (Intel Xeon).", "rev-vdW-DF2 single point and bands with spin–orbit coupling in VASP (6 atoms): 305 s on 16 vCPUs (AMD EPYC).", "rev-vdW-DF2 single points in VASP (6 atoms): 253 s on 8 vCPUs (AMD EPYC).", "optB86b-vdW relaxation in VASP, 10 runs (3 to 6 atoms): 30 to 407 s each on 8 vCPUs (AMD EPYC, Intel Xeon).", "optB86b-vdW single point and bands in VASP (6 atoms): 102 s on 8 vCPUs (AMD EPYC).", "optB86b-vdW single points in VASP (6 atoms): 194 s on 8 vCPUs (AMD EPYC).", "LDA relaxation in VASP, 10 runs (3 to 6 atoms): 17 to 298 s each on 8 vCPUs (AMD EPYC, Intel Xeon).", "LDA single point and bands in VASP (6 atoms): 115 s on 8 vCPUs (AMD EPYC).", "LDA single points in VASP (6 atoms): 172 s on 8 vCPUs (AMD EPYC).", "HSE06-D3(BJ) single point in VASP, 3 runs (6 atoms): 387 to 1,152 s each on 32 vCPUs (AMD EPYC).", "r²SCAN+rVV10 single points with spin in VASP (6 atoms): 446 s on 8 vCPUs (Intel Xeon).", "r²SCAN+rVV10 single points of the layers, together and alone, in VASP (6 atoms): 167 s on 8 vCPUs (AMD EPYC)."]}